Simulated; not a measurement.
{"formula": "MgO", "space_group": "Ibam", "property": "relaxed structure and formation energy", "method": {"name": "r²SCAN", "program": "dft", "known_error": "On oxides and halides in our tests, it missed measured formation enthalpies by 0.07 eV per atom and volumes by 1% on average. Its competing phases and elements may have used any of our builds. Put on one zero, their energies agreed within 0.13 meV per atom in nine of ten, but about one magnetic run in fifty ended in another state."}, "notes": ["A learned potential took the relaxation's first steps, and DFT finished it. No distortion of lower symmetry was looked for, except any that an order of spins or orbitals brings, so the crystal may be unstable against one.", "The hull is built from a list of measured and predicted phases of these elements, in the same method. Most of those were relaxed by a learned potential and then loosely by DFT, which in a few left the potential's cell as it was.", "A label such as Mg1 counts that element's sites, in the structure's order.", "The formation energy is relative to hcp Mg and O₂ molecules.", "The gap in r²SCAN is typically 20 to 30% too narrow, by our tests."], "values": {"formation_energy_eV_per_atom": -2.882, "energy_above_hull_meV_per_atom": 91, "cohesive_energy_eV_per_atom": 5.16, "band_gap_eV": 3.84, "gap_is_direct": true, "least_direct_gap_eV": 3.84, "density_g_per_cm3": 2.96, "volume_Å3_per_atom": 11.3, "magnetic_order": "none", "dimensions_of_bonding": 3, "is_polar": false, "nearest_neighbours_Å": {"Mg–O": 1.99}, "neighbours": {"Mg1": "5 O at 1.99 to 2.08 Å [MgO₅ trigonal bipyramid]", "Mg2": "5 O (3 at 2.02 and 2 at 2.08 Å) [MgO₅ trigonal bipyramid]", "Mg3": "5 O at 2.01 to 2.08 Å", "O1": "5 Mg (2 at 2.01, 1 at 2.02 and 2 at 2.08 Å)", "O2": "5 Mg (3 at 2.02 and 2 at 2.08 Å)", "O3": "5 Mg at 1.99 to 2.08 Å"}, "shortest_distances_of_other_pairs_Å": {"Mg–Mg": 2.88}, "lowest_mixture_of_other_formulas": [{"formula": "MgO2", "space_group": "Pa-3", "share_of_atoms": 0.75, "formation_energy_eV_per_atom": -1.87, "structure_is_from": "the Materials Project"}, {"formula": "Mg", "share_of_atoms": 0.25}], "energy_above_that_mixture_meV_per_atom": -1479}, "measured": ["Measured on MgO (Fm-3m): band gap 7.67 eV (ground-state structure, not zinc-blende).", "Measured on MgO (Fm-3m): band gap 7.8 eV (direct).", "Measured on MgO (rock salt, Fm-3m): band gap 7.7 eV.", "Measured on MgO (Fm-3m): band gap 7.8 eV.", "Measured on MgO (rock salt, Fm-3m): band gap 7.83 eV.", "Measured on MgO (rocksalt (B1), Fm-3m): cohesive energy 5.165 eV per atom.", "Measured on MgO (Fm-3m): cohesive energy 1000 kJ/mol, or 5.182 eV per atom (not a direct heat of vaporisation).", "Measured on MgO (Fm-3m): cohesive energy 1000 kJ/mol (enthalpy of atomization).", "Measured on MgO (magnesia, Fm-3m): density 3.58 g/cm³.", "Measured on MgO (periclase, Fm-3m): density 3.6 g/cm³ (298 K).", "Measured on MgO (periclase, Fm-3m): density 3.58 g/cm³ (298 K).", "Measured on MgO (Fm-3m): formation enthalpy -601.6 kJ/mol, or -3.118 eV/atom (298 K, microcrystal).", "Measured on MgO (phase not stated): formation enthalpy -3.168 eV/atom (291 K, possibly amorphous, state uncertain).", "Measured on MgO (Fm-3m): formation enthalpy -602 kJ/mol (298 K).", "Measured on MgO (Fm-3m): volume 9.34 Å³/atom (diffraction).", "Measured on MgO (Fm-3m): volume 9.35 Å³/atom (300 K, diffraction)."], "structure": {"cell": {"a": 6.083, "b": 21.391, "c": 4.168}, "sites": [["Mg", "8j", 0.165, 0.1282, 0], ["Mg", "8j", 0.1657, 0.2906, 0], ["Mg", "8j", 0.1671, 0.4524, 0], ["O", "8j", 0.1656, 0.8717, 0], ["O", "8j", 0.1658, 0.7094, 0], ["O", "8j", 0.1713, 0.5475, 0]], "relaxed_in": "r²SCAN", "before_relaxation": {"source": "a calculated one from the Alexandria database", "space_group": "Ibam", "cell": {"a": 6.158, "b": 21.605, "c": 4.222}, "sites": [["Mg", "8j", 0.1648, 0.1281, 0], ["Mg", "8j", 0.1657, 0.2907, 0], ["Mg", "8j", 0.1664, 0.4525, 0], ["O", "8j", 0.1653, 0.8717, 0], ["O", "8j", 0.1657, 0.7094, 0], ["O", "8j", 0.1713, 0.5476, 0]]}}, "notes_on_the_results": {"notes": ["Through their 5 O, Mg1 and Mg2 each share edges with 6 Mg, and corners with 8 Mg (Mg–O–Mg 119 to 180°). Through its 5 O, Mg3 shares edges with 7 Mg, and corners with 6 Mg (Mg–O–Mg 119 to 179°).", "The crystal lies 91 meV per atom above another structure of this formula, a measured one (COD 9006768) in space group Fm-3m. That structure has a formation energy of −2.973 eV per atom and 9.3 Å³ per atom, and is listed with 2 atoms in its primitive cell. On its own mesh of k-points, that structure's gap is 5.7 eV in r²SCAN.", "No moments survive from a start with parallel spins.", "The band gap is direct, at Γ."]}, "run_times": {"relaxation_and_ground_state": ["The learned potential PET-MAD, first guess at the structure, which DFT may not use (24 atoms): 16 s on 4 vCPUs (AMD EPYC).", "r²SCAN single point (24 atoms, 36 k-points, spin-polarised): 15 s on 4 vCPUs (AMD EPYC).", "r²SCAN single point (24 atoms, 200 k-points): 9 s on 16 vCPUs (AMD EPYC).", "r²SCAN relaxation (24 atoms, 36 k-points, 4 steps): 7 s on 16 vCPUs (AMD EPYC).", "r²SCAN single point with band energies (24 atoms, 36 k-points, bands at 60 k-points): 9 s on 16 vCPUs (AMD EPYC).", "r²SCAN single point with band energies (24 atoms, 36 k-points, bands at 4 k-points): 9 s on 4 vCPUs (AMD EPYC).", "Together these used 9.3 vCPU-minutes."]}}